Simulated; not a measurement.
{"formula": "LaSb3O9", "space_group": "Cmcm", "property": "point defect", "of": {"defect": "W on Sb's site", "site": ["Sb", "8f", 0, 0.3783, 0.5917]}, "method": {"name": "DD-RSH-CAM supercell at one k-point, with the atoms held where r²SCAN left them after a search in PBEsol, and corrected for its size", "program": "Our DFT code for the hybrid's energies, with VASP 6.6.1 for the search and the defect's orbitals, our DFT code for the band gap and the permittivities, and pydefect 0.10.1 for the correction", "known_error": "Seventeen donors' levels were 0.19 eV from measured ones on average, but the six deeper than 0.1 eV were 0.4 off and the worst 1.7. Those checks against measurement, and any on this hybrid's levels in the notes, took its energies from VASP, and weren't repeated with our DFT code's, which are used here."}, "notes": ["Charges from +1 to −1 were calculated, in a supercell of 104 atoms whose images lie 11.0 Å apart. There, at one mean-value k-point, away from Γ, VASP relaxed twelve defect structures with PBEsol, and then, with r²SCAN, the best at each charge that the defect held. A relaxation stops, often at its first step in the second functional, once it is predicted to gain under 4 meV more in the first or 8 meV in the second, and that gain is counted. One that runs out of steps may have up to 50 meV left. The size correction (after Kumagai and Oba) uses a static permittivity of 12.7 to 19.9 by axis. Of two sites it is on the one that is lowest at a charge of +1, by 0.32 eV in PBEsol. Its other charges were started only there, and on another site its levels may differ.", "Only the nearest neighbours are listed, so longer bonds may be left out.", "In our tests on nine oxides of Zn, Cd or main-group metals, DD-RSH-CAM's gap was always wider than the measured one, by 0.7 eV on average. So this gap may be too wide, and levels may lie nearer one edge or both than is given.", "Spin–orbit coupling is left out, though it is strong in the 5d shell of W, so any level or spin that involves that shell is less sure.", "The remaining notes are on the crystal's structure and ground state.", "The gap in r²SCAN is typically 20 to 30% too narrow, by our tests."], "caution": "Some of these results are doubtful; see the notes after them.", "structure": {"cell": {"a": 6.556, "b": 8.894, "c": 11.816}, "sites": [["La", "4c", 0, 0.2552, 0.25], ["Sb", "4a", 0, 0, 0], ["Sb", "8f", 0, 0.3783, 0.5917], ["O", "4c", 0, 0.5607, 0.25], ["O", "8f", 0, 0.1638, 0.6151], ["O", "8f", 0, 0.3961, 0.074], ["O", "16h", 0.196, 0.112, 0.0984]], "relaxed_in": "r²SCAN", "starting_structure": "a measured one from the Crystallography Open Database"}, "values": {"host_band_gap_eV": 5.06, "stable_charges": [1, 0], "further_charges_may_be_stable": true, "transition_levels": [{"charges": "+1/0", "above_valence_band_eV": 4.57, "below_conduction_band_eV": 0.49}]}, "ground_state": {"method": "r²SCAN", "program": "our DFT code", "energy_above_hull_meV_per_atom": 0, "magnetic_order": "none"}, "notes_on_the_results": {"notes": ["VASP then ran DD-RSH-CAM on three of the defect's structures and on the perfect cell, with the atoms held. Those are the states that were stable in r²SCAN or might become so, with any other spin that lay lowest in PBEsol but that neither of the two could hold, and the hybrid hasn't tested any other charge. The valence-band top is the perfect cell's highest level, moved by r²SCAN's step from its k-point to the true top, and the gap of 5.1 eV is DD-RSH-CAM's by our DFT code. These values leave out spin–orbit coupling, which hardly changes the ground state's gap. DD-RSH-CAM's share of exact exchange falls from 100% at short range to 26% at long range, which is the inverse of the crystal's electronic permittivity, and is half way between at 0.3 Å. Our DFT code then ran each of VASP's DD-RSH-CAM supercells again, with its own PAW files, starting from VASP's spins, and sought no other spin. The hybrid's energies and forces, the potentials for its size corrections and the perfect cell's levels are all our DFT code's. VASP's runs give only the shapes and heights of the defect's orbitals, which decide whether a state counts, and the atoms' shares of the spin.", "As the Fermi level rises through the gap, the defect's charge goes from +1 to 0. (+1/0) lies 4.57 eV above the valence-band top and 0.49 eV below the conduction-band bottom. No negative state was found to be stable in the gap (but no starting structure put a second electron into the first one's distortion).", "Counting from the valence-band top, the study from r²SCAN's energies, in HSE06's gap of 3.5 eV, has (+1/0) at 3.11 eV. That puts (+1/0) 0.40 eV below HSE06's conduction-band bottom. That study's energy at a charge of 0 isn't plain r²SCAN's, whose self-interaction tends to spread a carrier. The trapped electron's energy is taken from its orbital, as calculated in the same structure without that carrier. That study's figures are by VASP.", "At a charge of +1, it has 6 O at 1.82 to 2.03 Å, where Sb had 6 O at 1.93 to 2.02 Å. At a charge of 0, with one unpaired electron and 79% of the atoms' spin on one W, it has 6 O at 1.91 to 2.03 Å, where Sb had 6 O at 1.93 to 2.02 Å.", "At a charge of −1, DD-RSH-CAM leaves a force of 2.0 eV/Å, net of any in the perfect cell, on an atom of a localised state that misses being stable by 0.00 eV, so that state might gain up to some tenths of an eV by relaxing. With self-interaction taken out, the study in r²SCAN traps an electron 0.40 eV from the conduction-band bottom, at a charge of 0. Methods can differ by half an eV or more on such a carrier, even on one structure.", "Where W has a partly filled d or f shell, its levels are less sure, since its structures and spins come from semilocal functionals, and a hybrid too can misplace such a shell. At a charge of −1 the extra electrons spread widely from each of the search's usual starting structures that settled in PBEsol, whose conduction band lies too low. So four distorted starting structures were relaxed again at a k-point where that band lies 0.86 eV higher. The lowest structure that kept those electrons localised was relaxed in r²SCAN at the usual k-point, and kept them there too.", "The remaining notes are on the crystal's structure and ground state.", "The crystal's relaxation began in space group P2_1/m with 26 atoms in the primitive cell, and ended within 0.03 Å of the higher symmetry of space group Cmcm."]}, "run_times": {"this_property": ["Our DFT code, r²SCAN DFPT permittivity and Born charges with their ground state (26 atoms, 48 k-points, further k-points of its own for the field's response): 70 s on 16 vCPUs (AMD EPYC).", "Our DFT code, RPA@r²SCAN dielectric matrix at one q-point with its ground state (26 atoms, 3 k-points, 1,437 empty bands, 150 eV screening cutoff): 53 s on 16 vCPUs (AMD EPYC).", "Our DFT code, DD-RSH-CAM single point (26 atoms, 24 k-points): 2.7 min on 16 vCPUs (AMD EPYC).", "Our DFT code, r²SCAN single point (26 atoms, 24 k-points): 29 s on 4 vCPUs (Intel Xeon).", "Our DFT code, r²SCAN single point (26 atoms, 120 k-points): 14 s on 16 vCPUs (AMD EPYC).", "Our DFT code, HSE06 single point (26 atoms, 24 k-points): 1.8 min on 16 vCPUs (AMD EPYC).", "Our DFT code, r²SCAN single point with band energies (26 atoms, 72 k-points, bands at 4 k-points): 9 s on 16 vCPUs (AMD EPYC).", "Our DFT code, r²SCAN DFPT Γ-point phonons, permittivity and Born charges with their ground state (26 atoms, 48 k-points, further k-points of its own for the field's response): 2.1 min on 16 vCPUs (AMD EPYC).", "pydefect, finite-size charge corrections, 23 runs: 2 to 3 s each on 4 vCPUs, summing to 53 s.", "Our DFT code, DD-RSH-CAM single point of a supercell, 4 runs (104 atoms, 1 k-point): from 10 min to 34 min (spin-polarised) on 4 vCPUs (Intel Xeon), summing to 79 min.", "Its runs, timed or not, include those on the perfect crystal, and the semilocal search for the defect's structures."]}}